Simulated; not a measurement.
{"material": "CoSn₂ on InP(001)", "family": "metallic compounds on III–V and II–VI semiconductors", "design": {"semiconductor": "InP", "face": "(001)", "contact": "CoSn2"}, "name": "CoSn₂ on InP(001)", "semiconductor": "InP", "semiconductor_face": "(001)", "contact": "CoSn2", "contact_structure": "relaxed from COD 1524261", "contact_space_group": "I4/mcm", "spin": "none, so any magnetic order is left out", "terminating_element": null, "segregated_element": null, "method": "Periodic cells of alternating semiconductor and contact, each with two interfaces and its own orientation of the contact, which takes the strain. The learned potential PET-MAD chose each cell's endings and arrangement. Our DFT code then relaxed all but the semiconductor's middle in r²SCAN (PAW, 480 eV). A barrier joins r²SCAN's Fermi level to the bulk's HSE06 band edges through the electrostatic potential in that middle, with spin–orbit coupling in the valence edge. It and the interface energy are means of the cell's two interfaces. The interface energy is against the bulk semiconductor and the strained contact, whose strain energy is the learned potential's, at the chemical potentials given, which are in the middle of any range that is left free, and against the pure element for any added atoms. That with no reservoir has each cell at the potentials that favour it least, of those that the two crystals allow. A relaxation has settled once its forces are under 0.12 eV/Å and the next step promises under 0.03 eV, or once they are under 0.35 eV/Å and two steps have gained under 0.03 eV.", "check_against_measurements": {"summary": "This method failed its comparison with measurements on such contacts. Against 47 published barriers of cleanly laid contacts on III–V crystals, nearly all pure metals and two on an antimony-covered face, it was 0.30 eV off (root mean square), and 0.19 eV too low on average. The difference between two contacts on one crystal was 0.22 eV off, which is worse than the 0.17 eV of predicting none, though the difference between two semiconductors under one metal did beat that. These compounds, the ordered alloys and interface energies are unchecked. So these values are this method's, and aren't known to be a real contact's.", "properties": {}}, "notes": ["every interface is clean and at 0 K; the search lets the outer 3 to 4 Å of each crystal mix, which for a reactive metal can take up most or all of the contact, as that may be only 11 Å thick", "the search is short and can miss the lowest arrangement, and the barriers have no image lowering or band bending", "the k-mesh is shifted to leave out the zone's centre, so states at a band's very edge aren't sampled; a negative barrier means that the Fermi level lies in the band, and its size is rough", "VASP supplied the band edges' small steps from the k-mesh to the true extrema, and the spin–orbit shift"], "electron_barrier_eV": 0.4, "hole_barrier_eV": 0.93, "hse06_band_gap_eV": 1.34, "interface_energy_J_per_m2": 0.63, "interface_energy_with_no_reservoir_J_per_m2": 0.75, "values_are": "means over the cells", "cells_without_a_result": 0, "barrier_standard_error_eV": 0.14, "barrier_standard_error_is": "from the difference between a cell's two interfaces", "chemical_potentials_against_the_elements_eV": {"In": -0.38, "P": -0.38, "Co": 0.03, "Sn": 0.03}, "cells": [{"contact_face": "(101)", "contact_strains_percent": [0.3, -0.8], "area_angstrom2": 104.6, "formula": "Co31In60P54Sn64", "electron_barrier_eV": 0.35, "hole_barrier_eV": 0.99, "interface_energy_J_per_m2": 0.63, "k_mesh": [4, 2, 1], "largest_force_eV_per_angstrom": 0.058, "relaxation_settled": true, "thickest_mixed_layer_angstrom": 0.0, "contact_atoms": 95, "contact_atoms_over_3.6_angstrom_from_the_semiconductors": 73, "structure_from_the_learned_potential": {"lattice_angstrom": [[8.349, 0.0, 0.0], [0.0, 12.523, 0.0], [2.22, -5.21, 45.534]], "species": ["Sn", "Sn", "Sn", "Sn", "Co", "Co", "Co", "Co", "Sn", "Sn", "Sn", "Sn", "Sn", "Co", "Co", "Co", "Sn", "Sn", "Sn", "Sn", "Sn", "Sn", "Sn", "In", "In", "In", "In", "In", "In", "P", "P", "P", "P", "P", "P", "In", "In", "In", "In", "In", "In", "P", "P", "P", "P", "P", "P", "In", "In", "In", "In", "In", "In", "P", "P", "P", "P", "P", "P", "In", "In", "In", "In", "In", "In", "P", "P", "P", "P", "P", "P", "In", "In", "In", "In", "In", "In", "P", "P", "P", "P", "P", "P", "In", "In", "In", "In", "In", "In", "P", "P", "P", "P", "P", "P", "In", "In", "In", "In", "In", "In", "P", "P", "P", "P", "P", "P", "In", "In", "In", "In", "In", "In", "P", "P", "P", "P", "P", "P", "In", "In", "In", "In", "In", "In", "P", "P", "P", "P", "P", "P", "In", "In", "In", "In", "In", "In", "Sn", "Sn", "Sn", "Co", "Co", "Sn", "Co", "Co", "Sn", "Sn", "Sn", "Sn", "Sn", "Sn", "Sn", "Sn", "Co", "Co", "Co", "Co", "Sn", "Sn", "Sn", "Sn", "Sn", "Sn", "Sn", "Sn", "Co", "Co", "Co", "Co", "Sn", "Sn", "Sn", "Sn", "Sn", "Sn", "Sn", "Sn", "Co", "Co", "Co", "Co", "Sn", "Sn", "Sn", "Sn", "Sn", "Sn", "Sn", "Sn", "Co", "Co", "Co", "Co", "Sn", "Sn", "Sn", "Sn", "Sn", "Sn", "Sn", "Sn", "Co", "Co", "Co", "Co", "Sn", "Sn", "Sn", "Sn"], "cartesian_positions_angstrom": [[0.677, 11.28, -18.001], [4.841, 8.148, -18.014], [4.848, 1.904, -17.992], [0.644, 5.014, -17.952], [6.508, 12.359, -17.696], [2.322, 9.172, -17.678], [2.319, 2.994, -17.656], [6.608, 6.071, -17.657], [8.289, 8.19, -17.323], [4.119, 5.104, -17.288], [4.02, 11.369, -17.208], [8.255, 1.966, -17.166], [6.53, 10.431, -15.766], [8.316, 12.29, -15.776], [4.196, 2.996, -15.792], [4.195, 9.169, -15.79], [2.443, 7.251, -15.737], [6.566, 4.122, -15.724], [2.438, 0.932, -15.642], [5.945, 0.954, -15.247], [1.964, 4.15, -15.274], [6.225, 7.392, -15.308], [1.791, 10.305, -15.221], [0.149, 8.319, -13.504], [4.37, 4.018, -13.414], [4.099, 8.436, -13.337], [8.367, 0.044, -13.291], [8.178, 4.193, -13.296], [4.026, 12.514, -13.249], [4.219, 6.214, -11.989], [8.301, 10.411, -11.85], [0.062, 6.3, -11.873], [8.34, 2.11, -11.789], [4.135, 10.43, -11.744], [4.18, 2.084, -11.732], [6.28, 6.281, -10.414], [2.159, 6.229, -10.403], [2.009, 10.422, -10.312], [6.262, 10.43, -10.31], [2.084, 2.117, -10.291], [6.259, 2.077, -10.273], [2.093, 8.306, -8.89], [6.274, 4.213, -8.882], [6.257, 8.322, -8.875], [2.062, 12.522, -8.856], [2.097, 4.203, -8.846], [6.265, 12.509, -8.827], [4.157, 12.518, -7.379], [4.192, 4.186, -7.38], [4.17, 8.344, -7.387], [-0.002, 12.52, -7.352], [-0.001, 4.194, -7.38], [0.004, 8.328, -7.396], [4.176, 2.088, -5.915], [4.176, 6.265, -5.905], [4.173, 10.43, -5.91], [-0.0, 2.099, -5.91], [0.0, 6.264, -5.899], [0.003, 10.415, -5.911], [6.262, 10.436, -4.428], [6.262, 2.087, -4.428], [6.262, 6.262, -4.428], [2.087, 10.436, -4.428], [2.087, 2.087, -4.428], [2.087, 6.262, -4.428], [6.262, 0.0, -2.952], [6.262, 4.174, -2.952], [6.262, 8.349, -2.952], [2.087, 0.0, -2.952], [2.087, 4.174, -2.952], [2.087, 8.349, -2.952], [0.0, 8.349, -1.476], [0.0, 12.524, -1.476], [0.0, 4.174, -1.476], [4.174, 8.349, -1.476], [4.174, 12.524, -1.476], [4.174, 4.174, -1.476], [0.0, 10.436, 0.0], [0.0, 2.087, 0.0], [0.0, 6.262, 0.0], [4.174, 10.436, 0.0], [4.174, 2.087, 0.0], [4.174, 6.262, 0.0], [2.087, 6.262, 1.476], [2.087, 10.436, 1.476], [2.087, 2.087, 1.476], [6.262, 6.262, 1.476], [6.262, 10.436, 1.476], [6.262, 2.087, 1.476], [2.087, 8.349, 2.952], [2.087, 0.0, 2.952], [2.087, 4.174, 2.952], [6.262, 8.349, 2.952], [6.262, 0.0, 2.952], [6.262, 4.174, 2.952], [4.174, 4.174, 4.428], [4.174, 8.349, 4.428], [4.174, 12.524, 4.428], [0.0, 4.174, 4.428], [0.0, 8.349, 4.428], [0.0, 0.0, 4.428], [4.167, 6.269, 5.911], [4.185, 10.429, 5.915], [4.173, 2.084, 5.897], [0.011, 6.266, 5.917], [-0.007, 10.427, 5.908], [0.0, 2.089, 5.892], [6.264, 2.062, 7.358], [6.259, 6.28, 7.373], [6.267, 10.428, 7.405], [2.083, 2.105, 7.362], [2.093, 6.287, 7.408], [2.084, 10.414, 7.371], [2.052, 12.519, 8.802], [6.236, 4.164, 8.805], [2.103, 4.182, 8.858], [6.273, 0.0, 8.87], [6.282, 8.337, 8.908], [2.095, 8.367, 8.929], [8.312, 4.173, 10.253], [4.124, 0.014, 10.257], [4.202, 4.142, 10.335], [0.026, 12.508, 10.348], [4.202, 8.392, 10.397], [0.004, 8.355, 10.426], [0.028, 2.126, 11.769], [4.092, 2.042, 11.812], [0.023, 6.179, 11.827], [4.27, 10.544, 11.825], [4.212, 6.237, 11.849], [8.315, 10.469, 11.928], [6.275, 1.687, 13.143], [2.159, 5.464, 13.198], [2.164, 10.371, 13.27], [6.277, 6.352, 13.386], [2.02, 2.26, 13.465], [6.289, 11.082, 13.555], [0.704, 12.466, 15.154], [4.713, 9.174, 15.259], [4.71, 3.209, 15.192], [2.21, 4.115, 15.454], [6.491, 0.695, 15.504], [0.358, 6.052, 15.474], [2.31, 10.275, 15.761], [6.42, 7.132, 15.777], [8.21, 9.144, 15.789], [8.082, 2.892, 15.814], [4.009, 12.285, 15.835], [3.953, 6.111, 15.933], [6.585, 11.24, 17.222], [2.35, 1.927, 17.15], [2.343, 8.176, 17.304], [6.465, 4.995, 17.304], [8.224, 0.906, 17.61], [3.982, 3.993, 17.642], [4.089, 10.272, 17.719], [8.224, 7.14, 17.79], [1.546, 11.347, 17.978], [5.707, 1.882, 17.873], [5.75, 8.211, 18.033], [1.571, 5.042, 18.028], [8.32, 9.25, 19.355], [4.131, 12.362, 19.306], [8.284, 2.953, 19.289], [4.133, 6.104, 19.348], [1.63, 0.867, 19.695], [5.804, 3.999, 19.683], [1.67, 7.14, 19.74], [5.831, 10.279, 19.73], [7.486, 12.364, 20.002], [3.309, 2.947, 20.004], [7.495, 6.087, 20.071], [3.332, 9.231, 20.056], [1.731, 11.321, 21.402], [5.9, 1.922, 21.378], [1.739, 5.043, 21.409], [5.916, 8.187, 21.424], [3.426, 0.879, 21.73], [7.589, 4.008, 21.728], [3.431, 7.146, 21.766], [7.608, 10.278, 21.749], [0.926, 1.924, 22.067], [5.106, 5.049, 22.088], [0.939, 8.183, 22.104], [5.111, 11.32, 22.086], [7.691, 6.091, 23.474], [3.524, 9.225, 23.469], [7.694, 12.355, 23.452], [3.514, 2.959, 23.444], [1.023, 10.258, 23.798], [5.205, 0.87, 23.788], [1.009, 4.004, 23.786], [5.209, 7.131, 23.806], [6.889, 9.224, 24.157], [2.716, 12.354, 24.146], [6.876, 2.966, 24.128], [2.71, 6.101, 24.143], [1.133, 8.192, 25.537], [5.292, 11.319, 25.521], [1.121, 1.923, 25.486], [5.298, 5.052, 25.532], [2.808, 10.268, 25.831], [6.995, 0.878, 25.83], [2.795, 4.024, 25.8], [6.948, 7.14, 25.861], [0.325, 11.298, 26.196], [4.49, 1.894, 26.201], [0.318, 5.044, 26.231], [4.484, 8.191, 26.233]]}, "structure_relaxed_in_r2scan": {"lattice_angstrom": [[8.349, 0.0, 0.0], [0.0, 12.523, 0.0], [2.24, -5.201, 45.597]], "species": ["Sn", "Sn", "Sn", "Sn", "Co", "Co", "Co", "Co", "Sn", "Sn", "Sn", "Sn", "Sn", "Co", "Co", "Co", "Sn", "Sn", "Sn", "Sn", "Sn", "Sn", "Sn", "In", "In", "In", "In", "In", "In", "P", "P", "P", "P", "P", "P", "In", "In", "In", "In", "In", "In", "P", "P", "P", "P", "P", "P", "In", "In", "In", "In", "In", "In", "P", "P", "P", "P", "P", "P", "In", "In", "In", "In", "In", "In", "P", "P", "P", "P", "P", "P", "In", "In", "In", "In", "In", "In", "P", "P", "P", "P", "P", "P", "In", "In", "In", "In", "In", "In", "P", "P", "P", "P", "P", "P", "In", "In", "In", "In", "In", "In", "P", "P", "P", "P", "P", "P", "In", "In", "In", "In", "In", "In", "P", "P", "P", "P", "P", "P", "In", "In", "In", "In", "In", "In", "P", "P", "P", "P", "P", "P", "In", "In", "In", "In", "In", "In", "Sn", "Sn", "Sn", "Co", "Co", "Sn", "Co", "Co", "Sn", "Sn", "Sn", "Sn", "Sn", "Sn", "Sn", "Sn", "Co", "Co", "Co", "Co", "Sn", "Sn", "Sn", "Sn", "Sn", "Sn", "Sn", "Sn", "Co", "Co", "Co", "Co", "Sn", "Sn", "Sn", "Sn", "Sn", "Sn", "Sn", "Sn", "Co", "Co", "Co", "Co", "Sn", "Sn", "Sn", "Sn", "Sn", "Sn", "Sn", "Sn", "Co", "Co", "Co", "Co", "Sn", "Sn", "Sn", "Sn", "Sn", "Sn", "Sn", "Sn", "Co", "Co", "Co", "Co", "Sn", "Sn", "Sn", "Sn"], "cartesian_positions_angstrom": [[0.651, 11.258, -18.009], [4.8, 8.139, -18.017], [4.823, 1.889, -17.991], [0.608, 4.983, -17.984], [6.476, 12.357, -17.717], [2.286, 9.152, -17.684], [2.284, 2.99, -17.656], [6.577, 6.069, -17.603], [8.277, 8.151, -17.389], [4.126, 5.07, -17.314], [3.987, 11.362, -17.24], [8.235, 1.92, -17.205], [6.497, 10.477, -15.781], [8.313, 12.276, -15.775], [4.185, 2.987, -15.795], [4.202, 9.191, -15.784], [2.436, 7.278, -15.709], [6.57, 4.096, -15.719], [2.401, 0.943, -15.629], [5.992, 0.978, -15.234], [1.988, 4.183, -15.278], [6.227, 7.462, -15.323], [1.825, 10.336, -15.23], [0.183, 8.305, -13.519], [4.365, 4.014, -13.4], [4.094, 8.455, -13.329], [8.339, 0.022, -13.29], [8.179, 4.208, -13.306], [4.084, 12.519, -13.278], [4.221, 6.223, -11.977], [8.301, 10.386, -11.857], [0.055, 6.302, -11.868], [8.348, 2.113, -11.804], [4.143, 10.451, -11.737], [4.192, 2.071, -11.728], [6.279, 6.286, -10.415], [2.156, 6.228, -10.405], [2.009, 10.423, -10.32], [6.27, 10.436, -10.308], [2.084, 2.114, -10.304], [6.278, 2.078, -10.278], [2.098, 8.31, -8.887], [6.277, 4.216, -8.88], [6.26, 8.328, -8.869], [2.064, 12.522, -8.856], [2.102, 4.2, -8.848], [6.27, 12.513, -8.822], [4.159, 12.52, -7.385], [4.197, 4.185, -7.384], [4.172, 8.344, -7.39], [0.002, 12.521, -7.352], [0.002, 4.196, -7.387], [0.009, 8.325, -7.403], [4.175, 2.09, -5.91], [4.176, 6.265, -5.901], [4.172, 10.431, -5.908], [0.001, 2.102, -5.906], [0.0, 6.265, -5.895], [0.003, 10.414, -5.909], [6.262, 10.436, -4.428], [6.262, 2.087, -4.428], [6.262, 6.262, -4.428], [2.087, 10.436, -4.428], [2.087, 2.087, -4.428], [2.087, 6.262, -4.428], [6.262, 0.0, -2.952], [6.262, 4.174, -2.952], [6.262, 8.349, -2.952], [2.087, 0.0, -2.952], [2.087, 4.174, -2.952], [2.087, 8.349, -2.952], [0.0, 8.349, -1.476], [0.0, 12.524, -1.476], [0.0, 4.174, -1.476], [4.174, 8.349, -1.476], [4.174, 12.524, -1.476], [4.174, 4.174, -1.476], [0.0, 10.436, 0.0], [0.0, 2.087, 0.0], [0.0, 6.262, 0.0], [4.174, 10.436, 0.0], [4.174, 2.087, 0.0], [4.174, 6.262, 0.0], [2.087, 6.262, 1.476], [2.087, 10.436, 1.476], [2.087, 2.087, 1.476], [6.262, 6.262, 1.476], [6.262, 10.436, 1.476], [6.262, 2.087, 1.476], [2.087, 8.349, 2.952], [2.087, 0.0, 2.952], [2.087, 4.174, 2.952], [6.262, 8.349, 2.952], [6.262, 0.0, 2.952], [6.262, 4.174, 2.952], [4.174, 4.174, 4.428], [4.174, 8.349, 4.428], [4.174, 12.524, 4.428], [0.0, 4.174, 4.428], [0.0, 8.349, 4.428], [0.0, 0.0, 4.428], [4.166, 6.272, 5.906], [4.185, 10.431, 5.912], [4.17, 2.084, 5.896], [0.012, 6.267, 5.915], [-0.009, 10.43, 5.902], [-0.0, 2.091, 5.888], [6.266, 2.063, 7.356], [6.258, 6.282, 7.37], [6.269, 10.437, 7.405], [2.079, 2.107, 7.363], [2.096, 6.288, 7.411], [2.082, 10.42, 7.367], [2.038, 12.524, 8.799], [6.238, 4.166, 8.796], [2.106, 4.182, 8.852], [6.271, 0.009, 8.864], [6.294, 8.342, 8.89], [2.095, 8.377, 8.916], [8.313, 4.195, 10.246], [4.115, 0.019, 10.244], [4.207, 4.125, 10.33], [0.018, 12.512, 10.358], [4.21, 8.408, 10.369], [0.009, 8.371, 10.42], [0.012, 2.149, 11.748], [4.071, 2.03, 11.814], [0.043, 6.205, 11.826], [4.291, 10.546, 11.795], [4.223, 6.25, 11.802], [8.304, 10.469, 11.936], [6.263, 1.694, 13.134], [2.186, 5.455, 13.141], [2.189, 10.332, 13.239], [6.275, 6.36, 13.348], [1.978, 2.253, 13.46], [6.266, 11.081, 13.576], [0.712, 12.444, 15.138], [4.683, 9.172, 15.233], [4.662, 3.232, 15.166], [2.173, 4.18, 15.39], [6.52, 0.671, 15.479], [0.281, 5.985, 15.482], [2.302, 10.276, 15.731], [6.399, 7.136, 15.736], [8.211, 9.102, 15.826], [8.081, 2.851, 15.825], [4.02, 12.249, 15.869], [3.939, 6.109, 15.937], [6.607, 11.248, 17.24], [2.351, 1.932, 17.184], [2.346, 8.191, 17.312], [6.45, 5.01, 17.338], [8.245, 0.896, 17.62], [3.975, 3.983, 17.634], [4.092, 10.261, 17.728], [8.219, 7.119, 17.801], [1.555, 11.341, 17.977], [5.718, 1.896, 17.857], [5.748, 8.218, 18.012], [1.57, 5.052, 18.039], [8.322, 9.24, 19.359], [4.138, 12.351, 19.309], [8.289, 2.941, 19.299], [4.137, 6.101, 19.362], [1.641, 0.861, 19.736], [5.804, 4.008, 19.708], [1.667, 7.142, 19.757], [5.842, 10.284, 19.744], [7.504, 12.358, 20.016], [3.326, 2.939, 20.017], [7.5, 6.082, 20.092], [3.338, 9.226, 20.066], [1.736, 11.324, 21.426], [5.909, 1.932, 21.394], [1.745, 5.049, 21.427], [5.92, 8.192, 21.44], [3.442, 0.879, 21.743], [7.6, 4.004, 21.736], [3.431, 7.151, 21.77], [7.607, 10.274, 21.764], [0.931, 1.933, 22.089], [5.103, 5.057, 22.099], [0.937, 8.196, 22.111], [5.115, 11.333, 22.101], [7.683, 6.072, 23.494], [3.527, 9.212, 23.489], [7.695, 12.342, 23.477], [3.516, 2.946, 23.46], [1.028, 10.257, 23.816], [5.217, 0.867, 23.822], [1.008, 4.004, 23.81], [5.202, 7.123, 23.813], [6.891, 9.21, 24.174], [2.718, 12.344, 24.164], [6.879, 2.953, 24.145], [2.706, 6.09, 24.156], [1.124, 8.197, 25.555], [5.283, 11.324, 25.55], [1.1, 1.928, 25.516], [5.283, 5.054, 25.558], [2.802, 10.262, 25.854], [6.993, 0.873, 25.883], [2.798, 4.011, 25.825], [6.932, 7.139, 25.897], [0.318, 11.307, 26.223], [4.492, 1.894, 26.23], [0.307, 5.045, 26.268], [4.476, 8.197, 26.258]]}}, {"contact_face": "(301)", "contact_strains_percent": [1.4, -6.4], "area_angstrom2": 52.3, "formula": "Co13In24P25Sn25", "electron_barrier_eV": 0.46, "hole_barrier_eV": 0.87, "interface_energy_J_per_m2": 0.62, "rough_electron_barriers_at_the_semiconductors_upper_and_lower_faces_from_the_field_in_its_middle_eV": [0.19, 0.74], "k_mesh": [6, 4, 1], "largest_force_eV_per_angstrom": 0.05, "relaxation_settled": true, "thickest_mixed_layer_angstrom": 0.3, "contact_atoms": 38, "contact_atoms_over_3.6_angstrom_from_the_semiconductors": 21, "structure_from_the_learned_potential": {"lattice_angstrom": [[4.174, 4.174, 0.0], [-8.349, 4.174, 0.0], [-1.914, 2.496, 37.294]], "species": ["Co", "Sn", "Sn", "Co", "Sn", "Sn", "Co", "Sn", "Sn", "Co", "P", "Sn", "P", "In", "In", "In", "P", "P", "P", "In", "In", "In", "P", "P", "P", "In", "In", "In", "P", "P", "P", "In", "In", "In", "P", "P", "P", "In", "In", "In", "P", "P", "P", "In", "In", "In", "P", "P", "P", "In", "In", "In", "P", "P", "P", "In", "In", "In", "P", "P", "Sn", "Co", "Sn", "Co", "Sn", "Sn", "Co", "Sn", "Sn", "Co", "Sn", "Sn", "Co", "Sn", "Sn", "Co", "Sn", "Sn", "Co", "Sn", "Sn", "Co", "Sn", "Sn", "Co", "Sn", "Sn"], "cartesian_positions_angstrom": [[-4.119, 7.582, -15.933], [-5.776, 3.699, -15.517], [-0.184, 5.01, -15.487], [-1.773, 1.048, -14.876], [2.194, 2.712, -14.436], [-3.22, 5.501, -14.259], [-3.694, 2.909, -14.108], [-1.24, 3.079, -13.278], [-8.05, 4.457, -13.226], [-5.434, 4.76, -13.183], [-1.251, 6.794, -12.736], [0.986, 5.055, -12.466], [-4.703, 6.363, -11.798], [-2.438, 6.267, -10.418], [-1.345, 2.013, -10.283], [1.608, 2.123, -10.203], [-2.068, 4.162, -8.985], [-6.306, 4.125, -8.866], [2.12, 4.212, -8.757], [-4.161, 4.135, -7.473], [4.192, 4.127, -7.299], [-0.027, 4.255, -7.393], [-4.168, 6.185, -5.9], [0.0, 2.121, -5.919], [-4.179, 2.122, -5.893], [-2.087, 2.087, -4.428], [-2.087, 6.262, -4.428], [-6.262, 6.262, -4.428], [-2.087, 4.174, -2.952], [-6.262, 4.174, -2.952], [2.087, 4.174, -2.952], [4.174, 4.174, -1.476], [0.0, 4.174, -1.476], [-4.174, 4.174, -1.476], [0.0, 2.087, 0.0], [-4.174, 2.087, 0.0], [-4.174, 6.262, 0.0], [-2.087, 6.262, 1.476], [2.087, 2.087, 1.476], [-2.087, 2.087, 1.476], [-6.262, 4.174, 2.952], [2.087, 4.174, 2.952], [-2.087, 4.174, 2.952], [0.0, 4.174, 4.428], [-4.174, 4.174, 4.428], [0.0, 0.0, 4.428], [-4.153, 2.085, 5.918], [-4.182, 6.254, 5.916], [-0.015, 2.095, 5.902], [2.061, 2.112, 7.372], [-2.076, 2.062, 7.415], [-2.075, 6.267, 7.366], [-2.009, 4.174, 8.844], [-6.41, 4.198, 8.828], [2.189, 4.146, 8.927], [-4.227, 4.334, 10.078], [0.1, 4.098, 10.378], [-4.155, 8.295, 10.569], [-0.291, 6.374, 11.509], [-4.196, 6.04, 12.095], [0.19, 2.104, 12.605], [-2.108, 6.105, 12.731], [-2.398, 3.514, 12.93], [-3.946, 7.946, 13.259], [-5.584, 4.216, 13.721], [0.027, 5.511, 14.054], [-1.62, 1.542, 14.524], [2.225, 3.167, 14.526], [-3.257, 5.948, 14.991], [-3.467, 3.393, 15.472], [0.503, 0.771, 15.781], [-0.89, 3.544, 15.956], [-5.344, 5.231, 16.273], [1.494, 5.345, 16.896], [-1.297, 6.81, 16.907], [1.234, 2.812, 17.377], [-3.149, 4.436, 17.898], [-4.55, 7.217, 17.819], [-0.564, 4.647, 18.397], [-6.367, 4.866, 18.82], [-0.792, 2.092, 18.886], [-2.41, 6.463, 19.336], [1.581, 3.913, 19.854], [-4.004, 2.495, 19.901], [-4.204, 8.301, 20.321], [-1.694, 4.331, 20.918], [-4.452, 5.737, 20.859]]}, "structure_relaxed_in_r2scan": {"lattice_angstrom": [[4.174, 4.174, 0.0], [-8.349, 4.174, 0.0], [-1.943, 2.529, 37.322]], "species": ["Co", "Sn", "Sn", "Co", "Sn", "Sn", "Co", "Sn", "Sn", "Co", "P", "Sn", "P", "In", "In", "In", "P", "P", "P", "In", "In", "In", "P", "P", "P", "In", "In", "In", "P", "P", "P", "In", "In", "In", "P", "P", "P", "In", "In", "In", "P", "P", "P", "In", "In", "In", "P", "P", "P", "In", "In", "In", "P", "P", "P", "In", "In", "In", "P", "P", "Sn", "Co", "Sn", "Co", "Sn", "Sn", "Co", "Sn", "Sn", "Co", "Sn", "Sn", "Co", "Sn", "Sn", "Co", "Sn", "Sn", "Co", "Sn", "Sn", "Co", "Sn", "Sn", "Co", "Sn", "Sn"], "cartesian_positions_angstrom": [[-4.117, 7.572, -15.928], [-5.775, 3.694, -15.518], [-0.182, 5.004, -15.485], [-1.797, 1.04, -14.876], [2.194, 2.701, -14.429], [-3.229, 5.502, -14.239], [-3.718, 2.903, -14.119], [-1.274, 3.095, -13.279], [-8.055, 4.456, -13.262], [-5.431, 4.745, -13.158], [-1.261, 6.779, -12.743], [0.994, 5.054, -12.467], [-4.73, 6.356, -11.79], [-2.464, 6.273, -10.405], [-1.327, 2.029, -10.296], [1.6, 2.136, -10.162], [-2.069, 4.162, -8.982], [-6.299, 4.125, -8.856], [2.121, 4.235, -8.761], [-4.154, 4.13, -7.465], [4.189, 4.13, -7.297], [-0.027, 4.261, -7.394], [-4.168, 6.188, -5.897], [0.0, 2.125, -5.916], [-4.178, 2.122, -5.884], [-2.087, 2.087, -4.428], [-2.087, 6.262, -4.428], [-6.262, 6.262, -4.428], [-2.087, 4.174, -2.952], [-6.262, 4.174, -2.952], [2.087, 4.174, -2.952], [4.174, 4.174, -1.476], [0.0, 4.174, -1.476], [-4.174, 4.174, -1.476], [0.0, 2.087, 0.0], [-4.174, 2.087, 0.0], [-4.174, 6.262, 0.0], [-2.087, 6.262, 1.476], [2.087, 2.087, 1.476], [-2.087, 2.087, 1.476], [-6.262, 4.174, 2.952], [2.087, 4.174, 2.952], [-2.087, 4.174, 2.952], [0.0, 4.174, 4.428], [-4.174, 4.174, 4.428], [0.0, 0.0, 4.428], [-4.15, 2.083, 5.913], [-4.174, 6.252, 5.914], [-0.011, 2.094, 5.903], [2.071, 2.109, 7.371], [-2.078, 2.05, 7.412], [-2.066, 6.254, 7.367], [-2.007, 4.159, 8.844], [-6.386, 4.188, 8.831], [2.192, 4.142, 8.934], [-4.206, 4.331, 10.094], [0.092, 4.048, 10.384], [-4.132, 8.28, 10.575], [-0.299, 6.334, 11.494], [-4.228, 6.025, 12.117], [0.23, 2.101, 12.621], [-2.12, 6.103, 12.686], [-2.359, 3.546, 12.943], [-3.919, 7.938, 13.237], [-5.571, 4.2, 13.72], [0.069, 5.508, 14.005], [-1.594, 1.548, 14.504], [2.265, 3.178, 14.483], [-3.236, 5.964, 14.981], [-3.474, 3.418, 15.438], [0.507, 0.783, 15.775], [-0.898, 3.523, 15.971], [-5.355, 5.286, 16.229], [1.483, 5.341, 16.872], [-1.293, 6.85, 16.909], [1.222, 2.811, 17.43], [-3.153, 4.467, 17.884], [-4.562, 7.235, 17.815], [-0.571, 4.66, 18.394], [-6.383, 4.864, 18.835], [-0.806, 2.107, 18.914], [-2.419, 6.475, 19.337], [1.571, 3.929, 19.873], [-4.032, 2.493, 19.934], [-4.235, 8.313, 20.345], [-1.748, 4.336, 20.919], [-4.485, 5.767, 20.869]]}}], "notes_on_the_results": {"notes": ["the search could add or remove atoms at the chemical potentials given, as if from a reservoir, and the interface energy includes what that gained; had the two crystals been their only source, with pure elements left over, the same cells would give 0.75 J/m², or less if those elements reacted in turn"]}, "run_times": ["structure search with the learned potential PET-MAD, 5 runs (87 to 209 atoms): 504 to 1,143 s each on 16 vCPUs (AMD EPYC).", "r²SCAN relaxation in our DFT code (209 atoms): 170 s on 60 vCPUs (AMD EPYC).", "r²SCAN single point in our DFT code (209 atoms): 454 s on 60 vCPUs (AMD EPYC).", "r²SCAN relaxation in our DFT code (87 atoms): 55 s on 16 vCPUs (AMD EPYC).", "r²SCAN single point in our DFT code (87 atoms): 186 s on 16 vCPUs (Intel Xeon)."]}